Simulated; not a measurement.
{"formula": "Ba2GaNbO6", "space_group": "Fm-3m", "property": "dielectric response", "method": {"name": "r²SCAN perturbation theory, at 0 K", "program": "dft", "known_error": "In our tests against measurements, in r²SCAN, electronic permittivities under 5, in transition metals' compounds, were typically 10% off (4 crystals), and static ones from 20 to 40 were 16% off (20, mostly measured at room temperature)."}, "notes": ["The indices and the reflectance, at normal incidence, hold well below the gap and above the vibrations, and the polarisability is by Clausius and Mossotti's relation.", "Tensors have x along a and y in the plane of a and b, and a Born tensor is that of the atom at its site's listed position, with a row for each direction of the field.", "The listed frequencies are harmonic, at Γ and transverse, with each degenerate set given once. Stability away from Γ wasn't calculated.", "The remaining notes are on the crystal's structure and ground state.", "In a wide-gap oxide of Ti, V, Nb, Ta, Mo or W, the gap in r²SCAN is typically 0 to 15% below the measured edge of absorption, by our tests."], "caution": "Some of these results are doubtful; see the notes after them.", "structure": {"cell": {"a": 8.064}, "sites": [["Ba", "8c", 0.25, 0.25, 0.25], ["Ga", "4a", 0, 0, 0], ["Nb", "4b", 0.5, 0.5, 0.5], ["O", "24e", 0.2516, 0, 0]], "relaxed_in": "r²SCAN", "starting_structure": "a calculated one from the Alexandria database"}, "values": {"static_permittivity": 33.1, "electronic_permittivity": 4.71, "ionic_permittivity": 28.4, "refractive_index": 2.17, "principal_refractive_indices": [2.171, 2.171, 2.171], "birefringence": 0.0, "reflectance_below_the_gap": 0.136, "electronic_polarisability_Å3_per_formula_unit": 17.3, "static_permittivity_tensor": [[33.1, 0, 0], [0, 33.1, 0], [0, 0, 33.1]], "electronic_permittivity_tensor": [[4.71, 0, 0], [0, 4.71, 0], [0, 0, 4.71]], "born_charges_e": [{"site": "Ba", "mean": 2.78}, {"site": "Ga", "mean": 4.46}, {"site": "Nb", "mean": 6.57}, {"site": "O", "mean": -2.77, "tensor": [[-4.23, 0, 0], [0, -2.03, 0], [0, 0, -2.03]]}], "infrared_active_frequencies_cm-1": [157, 205, 317, 534], "permittivity_that_each_adds": [1.71, 23.0, 2.73, 0.95], "other_optical_frequencies_cm-1": [131, 173, 291, 423, 448, 769], "highest_polar_longitudinal_frequency_cm-1": 678}, "ground_state": {"method": "r²SCAN", "program": "dft", "energy_above_hull_meV_per_atom": 0, "magnetic_order": "none"}, "notes_on_the_results": {"notes": ["The k-mesh may be coarse for the vibrations. It wasn't refined further, since a small error in their forces would change the static permittivity by under 4%.", "Of the 28.4 that the ions add to the mean permittivity, 23.0 comes from the vibration at 205 cm⁻¹ (kinetic energy 51% O and 48% Ga) and 2.73 from that at 317 cm⁻¹ (63% Nb, 20% O and 17% Ga). The lowest vibration that adds 0.1 or more is at 157 cm⁻¹ (48% Ba, 21% Ga, 16% Nb and 14% O), and adds 1.71. The polar vibrations' mean frequency, weighted by what each adds and taken over inverse squares, is 209 cm⁻¹.", "The lowest optical vibration's kinetic energy is 100% Ba, and the highest one's 100% O.", "The structure's symmetry forbids piezoelectricity."]}, "run_times": {"this_property": ["r²SCAN DFPT Γ-point phonons, permittivity and Born charges with their ground state (10 atoms, 4×4×4 k-mesh, further k-points of its own for the field's response): 54 s on 4 vCPUs (Intel Xeon)."]}}